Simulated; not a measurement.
{"formula": "LaGa3(BO3)4", "space_group": "R32", "property": "phonon spectrum", "method": {"name": "harmonic phonons by finite displacements in r²SCAN", "program": "The DFT code for the forces and phonopy 4.13 for the interpolation, with our own scripts for the force constants and sums", "known_error": "In our tests of r²SCAN on insulators without moments, the highest optical frequency at Γ, without any longitudinal shift, was typically 1.3% from the measured one (91 crystals) and the entropy at 298 K 1.2% (62), with nine in ten within about 6 and 4%, but one soft polar mode was 30% too low."}, "notes": ["The force constants are from frozen waves at 4 distinct wavevectors, on a superlattice that is at least 12 Å across.", "The LO–TO splitting is from Born charges and ε∞ found by perturbation theory with r²SCAN.", "The optical frequencies at Γ are without the shift of the longitudinal modes.", "The sums over the modes are given whether or not the crystal survives to each temperature, and leave out anharmonicity and thermal expansion.", "An instability between the calculated wavevectors could be missed, as could a weak one to a uniform strain.", "The Debye temperature is that of a Debye spectrum with the same mean frequency, and can lie far from the usual one, which rests on the sound waves.", "The dispersion's lines are in the reciprocal axes of the conventional cell, and run from Γ up to the wave that doubles the primitive cell. A point with * is interpolated, which is least sure for the lowest branches, and can make a real mode imaginary. At ζ = 0 the longitudinal modes have their shift for that direction.", "Wavevectors q are in the reciprocal axes of the conventional cell. After ≡ comes the shortest equivalent one.", "The remaining notes are on the crystal's structure and ground state.", "The gap in r²SCAN is typically 20 to 30% too narrow, by our tests."], "caution": "Some of these results are doubtful; see the notes after them.", "values": {"has_imaginary_modes": null, "highest_frequency_cm-1": 1446, "optical_frequencies_at_gamma_cm-1": [17, 88, 88, 159, 159, 164, 180, 188, 197, 197, 212, 230, 230, 254, 254, 263, 274, 274, 287, 319, 329, 329, 374, 374, 387, 389, 389, 403, 403, 419, 459, 459, 485, 591, 591, 639, 639, 640, 652, 674, 674, 689, 743, 743, 761, 940, 973, 973, 1004, 1204, 1204, 1236, 1236, 1243, 1324, 1345, 1345], "highest_longitudinal_frequency_at_gamma_cm-1": 1446, "frequencies_at_zone_boundary_cm-1": {"q = (1/2, 0, 1/2)": [47, 79, 109, 114, 125, 148, 156, 170, 187, 194, 195, 209, 214, 220, 233, 237, 244, 266, 268, 269, 281, 296, 321, 328, 342, 349, 362, 382, 388, 391, 404, 413, 417, 432, 464, 487, 595, 611, 628, 633, 640, 656, 672, 675, 725, 726, 751, 772, 941, 980, 987, 992, 1202, 1206, 1229, 1255, 1264, 1337, 1349, 1388], "q = (0, 1/2, 1) ≡ (1/2, 1/2, 0)": [59, 86, 105, 131, 136, 148, 157, 183, 191, 197, 209, 216, 227, 232, 237, 243, 252, 260, 264, 285, 287, 294, 298, 332, 342, 344, 355, 374, 384, 385, 393, 417, 423, 426, 448, 482, 605, 608, 626, 631, 644, 664, 672, 675, 693, 739, 756, 767, 949, 982, 982, 995, 1175, 1194, 1219, 1254, 1301, 1324, 1351, 1437], "q = (0, 0, 3/2) ≡ (0, 1, 1/2)": [94, 108, 108, 138, 138, 154, 161, 161, 184, 184, 187, 224, 228, 228, 241, 241, 270, 270, 286, 290, 301, 312, 312, 321, 321, 324, 350, 363, 363, 385, 402, 402, 404, 468, 472, 472, 602, 602, 606, 647, 647, 664, 673, 673, 715, 715, 761, 765, 945, 987, 987, 994, 1174, 1174, 1187, 1276, 1276, 1380, 1380, 1393]}, "dispersion_cm-1": {"(ζ, 0, 0)": {"ζ = 0": [0, 0, 0, 17, 88, 97, 159, 160, 164, 180, 188, 197, 198, 212, 230, 230, 254, 262, 263, 274, 287, 288, 319, 329, 357, 374, 374, 387, 389, 403, 403, 419, 453, 459, 477, 485, 591, 592, 639, 639, 640, 652, 674, 678, 689, 743, 747, 761, 940, 973, 976, 1004, 1204, 1227, 1236, 1243, 1271, 1324, 1345, 1446], "ζ = 3/4*": [82, 93, 100, 116, 129, 148, 158, 173, 183, 200, 207, 221, 227, 231, 235, 242, 250, 264, 272, 277, 290, 301, 304, 328, 335, 346, 350, 368, 380, 392, 399, 407, 424, 434, 453, 491, 592, 607, 615, 638, 653, 665, 673, 676, 693, 740, 752, 772, 945, 981, 988, 994, 1177, 1194, 1206, 1265, 1287, 1328, 1371, 1426], "ζ = 3/2": [59, 86, 105, 131, 136, 148, 157, 183, 191, 197, 209, 216, 227, 232, 237, 243, 252, 260, 264, 285, 287, 294, 298, 332, 342, 344, 355, 374, 384, 385, 393, 417, 423, 426, 448, 482, 605, 608, 626, 631, 644, 664, 672, 675, 693, 739, 756, 767, 949, 982, 982, 995, 1175, 1194, 1219, 1254, 1301, 1324, 1351, 1437]}, "(ζ, ζ, 0)": {"ζ = 0": [0, 0, 0, 17, 88, 97, 159, 160, 164, 180, 188, 197, 198, 212, 230, 230, 254, 262, 263, 274, 287, 288, 319, 329, 357, 374, 374, 387, 389, 403, 403, 419, 453, 459, 477, 485, 591, 592, 639, 639, 640, 652, 674, 678, 689, 743, 747, 761, 940, 973, 976, 1004, 1204, 1227, 1236, 1243, 1271, 1324, 1345, 1446], "ζ = 1/3*": [50, 75, 91, 120, 124, 144, 161, 176, 188, 194, 204, 207, 213, 230, 234, 244, 252, 261, 266, 283, 289, 294, 300, 334, 341, 347, 362, 376, 379, 390, 407, 419, 420, 438, 451, 484, 602, 612, 625, 632, 643, 658, 674, 676, 692, 740, 754, 765, 945, 980, 985, 995, 1186, 1197, 1223, 1253, 1294, 1324, 1349, 1439], "ζ = 1/2": [59, 86, 105, 131, 136, 148, 157, 183, 191, 197, 209, 216, 227, 232, 237, 243, 252, 260, 264, 285, 287, 294, 298, 332, 342, 344, 355, 374, 384, 385, 393, 417, 423, 426, 448, 482, 605, 608, 626, 631, 644, 664, 672, 675, 693, 739, 756, 767, 949, 982, 982, 995, 1175, 1194, 1219, 1254, 1301, 1324, 1351, 1437]}, "(0, 0, ζ)": {"ζ = 0": [0, 0, 0, 53, 88, 88, 159, 159, 178, 180, 194, 197, 197, 218, 230, 230, 254, 254, 274, 274, 286, 287, 329, 329, 355, 374, 374, 389, 389, 403, 403, 413, 431, 459, 459, 485, 591, 591, 639, 639, 640, 652, 674, 674, 737, 743, 743, 801, 940, 973, 973, 1004, 1204, 1204, 1236, 1236, 1243, 1326, 1345, 1345], "ζ = 3/4*": [92, 99, 100, 109, 119, 159, 174, 183, 183, 192, 198, 199, 206, 230, 238, 238, 242, 265, 269, 274, 274, 311, 311, 316, 340, 346, 360, 372, 381, 387, 404, 416, 421, 435, 457, 494, 582, 606, 618, 643, 649, 664, 673, 676, 706, 745, 746, 787, 944, 977, 985, 997, 1178, 1199, 1213, 1255, 1284, 1323, 1371, 1401], "ζ = 3/2": [94, 108, 108, 138, 138, 154, 161, 161, 184, 184, 187, 224, 228, 228, 241, 241, 270, 270, 286, 290, 301, 312, 312, 321, 321, 324, 350, 363, 363, 385, 402, 402, 404, 468, 472, 472, 602, 602, 606, 647, 647, 664, 673, 673, 715, 715, 761, 765, 945, 987, 987, 994, 1174, 1174, 1187, 1276, 1276, 1380, 1380, 1393]}}, "density_of_states": {"bin_width_cm-1": 100, "percent_of_modes": [4, 14, 19, 14, 10, 1, 13, 6, 0, 7, 0, 3, 6, 4, 1]}, "mean_frequency_cm-1": 533, "mean_frequency_by_element_cm-1": {"La": 133, "Ga": 230, "B": 900, "O": 520}, "debye_temperature_of_the_mean_frequency_K": 1023, "widest_gap_cm-1": 165, "branch_groups": [{"branches": 36, "range_cm-1": [0, 494], "kinetic_energy_percent": {"O": 60, "Ga": 25}}, {"branches": 8, "range_cm-1": [582, 678], "kinetic_energy_percent": {"O": 87, "B": 12}}, {"branches": 4, "range_cm-1": [689, 801], "kinetic_energy_percent": {"B": 63, "O": 36}}, {"branches": 1, "range_cm-1": [940, 949], "kinetic_energy_percent": {"O": 98}}, {"branches": 3, "range_cm-1": [972, 1004], "kinetic_energy_percent": {"O": 98}}, {"branches": 5, "range_cm-1": [1169, 1301], "kinetic_energy_percent": {"B": 72, "O": 28}}, {"branches": 3, "range_cm-1": [1323, 1446], "kinetic_energy_percent": {"B": 72, "O": 28}}], "zero_point_energy_meV_per_atom": 99.1, "vibrational_free_energy_meV_per_atom": {"50 K": 99, "100 K": 98, "200 K": 92, "298 K": 79, "600 K": 11, "1000 K": -129}, "vibrational_entropy_J_per_K_mol_atoms": {"50 K": 0.8, "100 K": 3.2, "200 K": 9.3, "298 K": 14.8, "600 K": 27.7, "1000 K": 39.1}, "isochoric_heat_capacity_J_per_K_mol_atoms": {"50 K": 1.8, "100 K": 5.8, "200 K": 11.9, "298 K": 15.6, "600 K": 21.1, "1000 K": 23.3}, "isochoric_specific_heat_at_298_K_J_per_g_K": 0.536, "mean_on_site_force_constant_N_per_m": {"La": 218, "Ga": 270, "B": 617, "O": 347}, "rms_displacement_along_one_axis_at_298_K_Å": null, "rms_displacement_along_one_axis_at_0_K_Å": null, "rms_displacement_by_axis_at_298_K_Å": null}, "structure": {"cell": {"a": 9.532, "c": 7.557}, "sites": [["La", "3a", 0, 0, 0], ["Ga", "9d", 0.553, 0, 0], ["B", "3b", 0, 0, 0.5], ["B", "9e", 0.4433, 0, 0.5], ["O", "9e", 0.5891, 0, 0.5], ["O", "9e", 0.8544, 0, 0.5], ["O", "18f", 0.0289, 0.2179, 0.1903]], "relaxed_in": "r²SCAN", "starting_structure": "a calculated one from the Alexandria database"}, "ground_state": {"method": "r²SCAN", "program": "dft", "energy_above_hull_meV_per_atom": 12, "magnetic_order": "none"}, "notes_on_the_results": {"notes": ["The zone's boundary is listed only where a wave doubles the cell. The softest mode there has 64% of its kinetic energy on La, 19% on O and 14% on Ga. La moves furthest.", "A mode at Γ or on the zone's boundary is too soft, beside the calculation's noise, to be sure of its frequency or that it's real, so the displacements are unsettled and may be far off, and the sums at 50 to 200 K are less sure than the rest."]}, "run_times": {"this_property": ["r²SCAN single point, 27 runs (20 atoms, 4×4×4 k-mesh): 18 to 31 s each on 4 vCPUs, summing to 11 min.", "r²SCAN single point, 75 runs (40 atoms, 32 k-points): 12 to 20 s each on 16 vCPUs, summing to 19 min.", "r²SCAN DFPT permittivity and Born charges with their ground state (20 atoms, 54 k-points, further k-points of its own for the field's response): 12 s on 16 vCPUs (AMD EPYC).", "phonopy, phonon spectrum and thermal properties from given force constants (20 atoms): 4 s on 4 vCPUs (AMD EPYC).", "phonopy, phonon density of states from given force constants (20 atoms): 3 s on 4 vCPUs (AMD EPYC).", "phonopy, phonon dispersion from given force constants (20 atoms): 2 s on 4 vCPUs (AMD EPYC).", "Together these used 5.8 vCPU-hours."]}}